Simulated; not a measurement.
{"formula": "Ba2Ti7O16", "space_group": "R-3", "property": "vacancy", "of": {"defect": "O vacancy", "charge": 0}, "method": {"name": "r²SCAN supercell, relaxed in a fixed cell", "program": "dft", "known_error": "In 25 pure metals the vacancy's energy was 0.3 eV from the measured one on average and up to 1.1 eV off, and O's in twelve oxides 0.8 eV and up to 1.9; no alloy or metallic compound was checked, and of magnetic compounds only two oxides, whose O vacancies were 0.3 and 0.9 eV too high."}, "notes": ["Only the neutral defect was calculated, though in a crystal with a gap a charged one may cost less.", "An element's sites are numbered in the order in which the structure lists them.", "The remaining notes are on the crystal's structure and ground state.", "The gap in r²SCAN is typically 20 to 30% too narrow, by our tests."], "structure": {"cell": {"a": 6.168, "c": 25.366}, "sites": [["Ba", "6c", 0, 0, 0.3337], ["Ti", "3a", 0, 0, 0], ["Ti", "18f", 0.0021, 0.3681, 0.8818], ["O", "6c", 0, 0, 0.2301], ["O", "6c", 0, 0, 0.436], ["O", "18f", 0.0057, 0.2589, 0.9526], ["O", "18f", 0.0161, 0.2803, 0.138]], "relaxed_in": "r²SCAN", "starting_structure": "a guess, made by putting other elements into a known structure and scaling its cell"}, "values": {"formation_energy_with_its_atom_put_in_its_element_eV": null, "element_as": null, "change_of_net_moment_muB": null}, "ground_state": {"method": "r²SCAN", "program": "dft", "energy_above_hull_meV_per_atom": 146, "magnetic_order": "none"}, "notes_on_the_results": {"notes": ["Its energy isn't settled. The crystal itself has a lower form, into which the defect lets it relax. With the atom put back, the supercell of 100 atoms relaxes to 2 meV per atom under the crystal, or 0.21 eV in all. There Ti has moved furthest, by 0.37 Å, and to within 0.1 Å the space group is P-1. In a supercell of 100 atoms that repeats every 11.1 Å, the calculation gave 2.85 eV for the vacancy on O4, against O₂ molecules. The vacancy is set against the supercell relaxed without it, which lies 0.21 eV under the undistorted crystal. The cell's net moment changed by 1.98 μB. A lone vacancy's energy in this crystal may be very different, so nothing here counts as a value. A learned potential (PET-OMat) gave DFT its first guess."]}, "run_times": {"this_property": ["The learned potential PET-OMat, relaxations of a supercell with a vacancy (99 atoms, 4 defect positions): 1.9 min on 16 vCPUs (AMD EPYC).", "r²SCAN relaxation in a fixed cell, 9 runs (9 k-points): from 33 s (99 atoms, 11 steps) to 4.6 min (99 atoms, 19 steps) on 16 vCPUs, summing to 18 min.", "r²SCAN single point, 22 runs: from 35 s (99 atoms, 9 k-points, spin-polarised) to 5.7 min (99 atoms, 3×3×3 k-mesh, spin-polarised) on 16 vCPUs (Intel Xeon), summing to 48 min.", "r²SCAN single point, 2 runs (25 atoms): 14 s (36 k-points) and 27 s (108 k-points) on 4 vCPUs (Intel Xeon).", "Together these used 18 vCPU-hours.", "Its runs, timed or not, include those on the perfect crystal, but not any shared ones behind its element's energy."]}}